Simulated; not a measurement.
{"formula": "FeTi3Te6", "space_group": "R-3", "property": "magnetic ordering temperature, exchange couplings and magnons", "method": {"name": "r²SCAN linear response, with a classical Monte Carlo", "program": "The DFT code and UppASD 6.0.2"}, "notes": ["The spins are turned slightly, with all the electrons free to relax, and the energy is mapped on E = −Σ J e·e over pairs of unit vectors, so a positive J favours parallel spins.", "The Curie–Weiss temperature is much rougher than an ordering temperature, and can have the wrong sign where couplings compete.", "A coupling's neighbours are the number of such pairs that an atom of its first site has, on average.", "An element's sites are numbered as they come in the structure.", "The values leave out spin–orbit coupling.", "The remaining notes are on the crystal's structure and ground state.", "r²SCAN can give a metal moments that are too large, or that the real one lacks, and can choose the wrong order.", "r²SCAN puts the magnetic metals Cr, Fe and Co too low in energy beside many of their compounds, so this crystal's energy above the hull may be too high."], "caution": "Some of these results are doubtful; see the notes after them.", "structure": {"cell": {"a": 6.788, "c": 19.05}, "sites": [["Fe", "3a", 0, 0, 0], ["Ti", "3b", 0, 0, 0.5], ["Ti", "6c", 0, 0, 0.1613], ["Te", "18f", 0.0022, 0.342, 0.9195]], "relaxed_in": "r²SCAN", "starting_structure": "a guess, made by putting other elements into a known structure and scaling its cell"}, "values": {"curie_temperature_K": 232, "mean_field_temperature_K": 269, "curie_weiss_temperature_K": 269, "model_keeps_the_order": true, "magnon_bandwidth_meV": 92, "mean_spins_with_what_they_induce_μB": {"Fe": 1.97}, "chief_couplings": [{"pair": "Fe–Fe", "distance_Å": 6.79, "neighbours": 6, "J_meV": 3.19}, {"pair": "Fe–Fe", "distance_Å": 7.46, "neighbours": 6, "J_meV": 5.64}, {"pair": "Fe–Fe", "distance_Å": 10.09, "neighbours": 6, "J_meV": 1.2}, {"pair": "Fe–Fe", "distance_Å": 11.76, "neighbours": 6, "J_meV": 0.58}, {"pair": "Fe–Fe", "distance_Å": 12.16, "neighbours": 6, "J_meV": 0.62}, {"pair": "Fe–Fe", "distance_Å": 12.16, "neighbours": 6, "J_meV": -0.39}, {"pair": "Fe–Fe", "distance_Å": 13.58, "neighbours": 6, "J_meV": 0.31}, {"pair": "Fe–Fe", "distance_Å": 14.92, "neighbours": 6, "J_meV": 0.37}]}, "ground_state": {"method": "r²SCAN", "program": "dft", "energy_above_hull_meV_per_atom": 62, "magnetic_order": "ferrimagnetic"}, "notes_on_the_results": {"notes": ["In this calculation it is a metal. The moments on Ti1 (0.65 μB) and Ti2 (0.56 μB) count as induced, and not as spins. Induced moments are by Hirshfeld's partitioning.", "All of one atom's couplings add up to: Fe +69.5 meV. The model fades them out between 12 and 24 Å, and each sum is of the faded ones, though the chief couplings are given whole.", "In the model this order is stable against every small turn, so no spiral, canting or other order lies lower.", "The magnons are from linear spin-wave theory without anisotropy, and the stiffness D of ħω = Dq² is 855 meV Å², the geometric mean of three principal values that run from 780 to 1000. That is an exchange stiffness A of 2.7 pJ/m. But the long waves depend too much on distant couplings for that to be given as a value. The higher magnons would be broadened by the electrons' spin flips.", "The response is on a k-mesh of 432 points, with a smearing of 0.1 eV.", "A metal's distant couplings converge slowly. In our test on 142 metals of up to 16 atoms, by the force theorem, a k-mesh 1.5 times as fine, with the couplings faded out by 36 Å, changed the mean-field temperature by a median 1%. It changed those stiffnesses and magnon speeds that we would give as values by a median 3%, and one in ten by over 14%, and it reversed the order's stability against small turns in 9 of the metals."]}, "run_times": {"this_property": ["r²SCAN single point (10 atoms, 4×4×4 k-mesh, spin-polarised, light settings): 13 s on 4 vCPUs (AMD EPYC).", "r²SCAN single point with exchange couplings (10 atoms, 432 k-points, spin-polarised): 7.1 min on 8 vCPUs (Intel Xeon).", "UppASD, classical Heisenberg Monte Carlo temperature scan with the model's ground state and spin waves (1 spin and 112 couplings per cell, supercells of some thousands of spins): 4.4 min on 2 vCPUs (AMD EPYC).", "Together these used 66 vCPU-minutes."]}}